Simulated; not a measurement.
{"formula": "Ca2AlNbO6", "space_group": "I4/m", "property": "refractive index and optical absorption", "method": {"name": "r²SCAN by independent particles, moved to HSE06's gap, without excitons, local fields, phonons or spin–orbit coupling", "program": "dft", "known_error": "In our tests on 54 crystals with direct gaps over 1.2 eV, it missed the refractive index measured below the gap by 3% on average, while Abbe numbers were about a quarter too high, and absorption near the edge was often only half the measured."}, "notes": ["The onsets share the error of HSE06's gap. In our tests on 35 oxides of early transition metals to which it gave over 4 eV, HSE06's gap was always wider than the measured one, mostly an edge of absorption, by 1.0 eV on average.", "Coordinates of k are in the reciprocal axes of the conventional cell.", "The remaining notes are on the crystal's structure and ground state.", "In a wide-gap oxide of Ti, V, Nb, Ta, Mo or W, the gap in r²SCAN is typically 0 to 15% below the measured edge of absorption, by our tests."], "values": {"refractive_index_at_long_wavelengths": 2.04, "electronic_permittivity": 4.15, "refractive_index_at_589_nm": 2.09, "refractive_index_at_589_nm_by_polarisation": {"across c": 2.08, "along c": 2.1}, "birefringence_at_long_wavelengths": 0.021, "birefringence_at_589_nm": 0.021, "abbe_number": 30, "onset_of_direct_absorption_at_1_per_μm_eV": 5.01, "onset_above_band_gap_eV": 0.13, "onset_of_direct_absorption_at_10_per_μm_eV": 5.45, "direct_absorption_at_589_nm_per_μm": 0, "efficiency_of_an_ideal_solar_cell_0.5_μm_thick_by_direct_absorption_percent": 0.0}, "structure": {"cell": {"a": 5.359, "c": 7.725}, "sites": [["Ca", "4d", 0, 0.5, 0.25], ["Al", "2a", 0, 0, 0], ["Nb", "2b", 0, 0, 0.5], ["O", "4e", 0, 0, 0.2447], ["O", "8h", 0.1911, 0.2988, 0]], "relaxed_in": "r²SCAN", "starting_structure": "a calculated one, made by putting other elements into a structure from the Materials Project or the Crystallography Open Database and relaxing it with the learned potential PET-OMat"}, "ground_state": {"method": "r²SCAN", "program": "dft", "energy_above_hull_meV_per_atom": 15, "magnetic_order": "none"}, "notes_on_the_results": {"notes": ["Every transition is moved up by 1.05 eV, which makes the least direct gap 4.92 eV, as in HSE06. The band gap in HSE06 is 4.89 eV, and without phonons nothing is absorbed between the two.", "The transition across r²SCAN's least direct gap, at a point near k = (0.17, 0.17, 0), is weak: its Kane energy 2|p|²/m is 0.01 eV, as a mean over polarisations (0.02 across c and 0.00 along c). The first transition at that point whose mean Kane energy is 1 eV or more lies 0.72 eV higher.", "The polarisations' onsets lie close together: their spread, from where one reaches 1 per μm to where all do, is 0.06 eV.", "Up to 12 eV, the mean ε₂, smoothed by 0.1 eV, has peaks of 8.1 at 6.1 eV, 5.4 at 9.8 eV and 5.6 at 10.8 eV.", "The remaining notes are on the crystal's structure and ground state.", "The crystal lies 15 meV per atom above another structure of this formula, one from Alexandria in space group P2_1/c."]}, "run_times": {"this_property": ["HSE06 single point with band energies (10 atoms, 4×4×4 k-mesh, bands at 2 k-points): 11 s on 16 vCPUs (AMD EPYC).", "r²SCAN single point with independent-particle optics (10 atoms, 144 k-points, 36-point k-mesh for the optics, 78 bands, k·p interpolation between the k-points): 35 s on 4 vCPUs (AMD EPYC).", "r²SCAN single point with independent-particle optics (10 atoms, 144 k-points, 1 k-point for the optics, 32 empty bands): 9 s on 4 vCPUs (AMD EPYC).", "Together these used 5.9 vCPU-minutes."]}}